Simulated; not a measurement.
{"formula": "Zr8Bi2S", "space_group": "C2/m", "property": "electric field gradients and quadrupole couplings", "method": {"name": "r²SCAN", "program": "dft", "known_error": "In our tests on 74 crystals, 83 quadrupole couplings of various elements lay typically 10% from the measured ones, and within 25% four times in five, though small ones can be far off."}, "notes": ["The gradients are for atoms at rest. Vzz is the tensor's principal value of largest size. A coupling is the size of eQVzz/h, for the isotope's tabulated quadrupole moment Q (Stone, IAEA, INDC(NDS)-0833, 2021, and for Bi arXiv:2503.19488). A site's number counts its element's sites in the structure's order. The gradients are calculated with harder PAW data than usual, which can change the gradients at elements other than Bi by about a tenth.", "Spin–orbit coupling is left out, which can move the gradients at and beside Bi. In our tests it moved some heavy elements' by next to nothing, and Bi's in Bi₂Se₃ by over half."], "caution": "Some of these results are doubtful; see the notes after them.", "structure": {"cell": {"a": 16.701, "b": 3.8, "c": 7.982, "beta": 94.52}, "sites": [["Zr", "4i", 0.0856, 0, 0.5106], ["Zr", "4i", 0.1583, 0, 0.0415], ["Zr", "4i", 0.2985, 0, 0.6441], ["Zr", "4i", 0.4849, 0, 0.7791], ["Bi", "4i", 0.3259, 0, 0.2451], ["S", "2a", 0, 0, 0]], "relaxed_in": "r²SCAN", "starting_structure": "a calculated one from the Alexandria database"}, "values": {"sites": {"Zr1": {"Vzz_1e21_V_per_m2": 2.88, "asymmetry": 0.57, "isotope": "91Zr", "quadrupole_coupling_size_MHz": 12.3, "highest_NQR_line_MHz": 3.49}, "Zr2": {"Vzz_1e21_V_per_m2": 4.11, "asymmetry": 0.52, "isotope": "91Zr", "quadrupole_coupling_size_MHz": 17.5, "highest_NQR_line_MHz": 5.01}, "Zr3": {"Vzz_1e21_V_per_m2": -6.91, "asymmetry": 0.58, "isotope": "91Zr", "quadrupole_coupling_size_MHz": 29.4, "highest_NQR_line_MHz": 8.33}, "Zr4": {"Vzz_1e21_V_per_m2": 4.24, "asymmetry": 0.64, "isotope": "91Zr", "quadrupole_coupling_size_MHz": 18.0, "highest_NQR_line_MHz": 5.07}, "Bi": {"Vzz_1e21_V_per_m2": -11.3, "asymmetry": 0.09, "Vzz_axis": "along b", "isotope": "209Bi", "quadrupole_coupling_size_MHz": 115, "highest_NQR_line_MHz": 19.2}, "S": {"Vzz_1e21_V_per_m2": -1.86, "asymmetry": 0.08, "isotope": "33S", "quadrupole_coupling_size_MHz": 3.12, "highest_NQR_line_MHz": 1.56}}}, "ground_state": {"method": "r²SCAN", "program": "dft", "energy_above_hull_meV_per_atom": 23, "magnetic_order": "none"}, "notes_on_the_results": {"notes": ["By Löwdin's projections, Bi's p orbital along the axis of Vzz holds 1.25 electrons, and the two across it 1.25 each on average. These counts move charge from anions to cations, so they compare only between sites with like neighbours, and to about 0.03 electron. In our tests an imbalance of under 0.2 electron followed the gradient poorly.", "At Zr1, Zr2, Zr3, Zr4 and S, a coarser mesh of k-points may change the gradient by up to a quarter, or by 0.04 × 10²¹ V/m² where it is small."]}, "run_times": {"this_property": ["r²SCAN single point with electric field gradients, 2 runs (11 atoms, 800 eV cutoff): 28 s (360 k-points) and 62 s (800 k-points) on 16 vCPUs (AMD EPYC).", "r²SCAN single point (11 atoms, 360 k-points): 21 s on 16 vCPUs (AMD EPYC).", "Together these used 30 vCPU-minutes."]}}